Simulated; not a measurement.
{"formula": "Sc2CoRu5B2", "space_group": "P4/mbm", "property": "Bader charges", "method": {"name": "r²SCAN, with Bader's analysis of the density", "program": "our DFT code", "known_error": "In our tests on over 100 crystals, our DFT code's and VASP's mean charges of an element differed by 0.01 e in the median, and by about 0.3 e at most, in perchlorates, where our DFT code's match a calculation with all the electrons."}, "notes": ["Sites are numbered by element in the order of the structure's list, and are given only where an element's atoms differ by 0.05 e or more.", "A Bader charge is not an oxidation state: in a salt it's usually smaller, and in an alloy it also counts how the atoms share the space.", "Our own script averages the atoms' charges, and gives any maximum of the density on a bond between two like atoms of a non-metal or metalloid to those atoms.", "Electrons between the atoms, as in an electride, count as an atom's unless the density has a maximum there.", "The remaining notes are on the crystal's structure and ground state.", "r²SCAN puts the magnetic metals Cr, Fe and Co too low in energy beside many of their compounds, so one that has been made can seem unstable, most of all where that element is among its competing phases.", "r²SCAN can give a metal moments that are too large, or that the real one lacks, and can choose the wrong order."], "caution": "The crystal's structure or ground state is in some doubt; see the notes after the results.", "values": {"mean_charges_e": {"Sc": 1.58, "Co": 0.11, "Ru": -0.51, "B": -0.36}, "charges_of_unlike_sites_e": {"Ru1": -0.46, "Ru2": -0.53}, "mean_basin_volumes_Å3": {"Sc": 9.6, "Co": 11.5, "Ru": 16.5, "B": 7.7}}, "structure": {"cell": {"a": 9.247, "c": 3.007}, "sites": [["Sc", "4g", 0.1735, 0.6735, 0], ["Co", "2a", 0, 0, 0], ["Ru", "2c", 0, 0.5, 0.5], ["Ru", "8j", 0.0724, 0.2121, 0.5], ["B", "4g", 0.375, 0.875, 0]], "relaxed_in": "r²SCAN", "starting_structure": "a calculated one from the Alexandria database"}, "ground_state": {"method": "r²SCAN", "program": "our DFT code", "energy_above_hull_meV_per_atom": 17, "magnetic_order": "antiferromagnetic", "kind_of_order_is_decided_in_this_method": false}, "notes_on_the_results": {"notes": ["The remaining notes are on the crystal's structure and ground state.", "The magnetic order is undecided, since the lowest states are too close to rank with confidence."]}, "run_times": {"this_property": ["Our DFT code, r²SCAN single point with Bader charges (20 atoms, 400 k-points, spin-polarised): 40 s on 16 vCPUs (AMD EPYC)."]}}